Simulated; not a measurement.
{"formula": "Tl2HgCdF6", "space_group": "C2/m", "property": "electric field gradients and quadrupole couplings", "method": {"name": "r²SCAN", "program": "dft", "known_error": "These runs use's own PAW data, which differ from the ground state's."}, "notes": ["The gradients are for atoms at rest. Vzz is the tensor's principal value of largest size. A coupling is the size of eQVzz/h, for the isotope's tabulated quadrupole moment Q (Stone, IAEA, INDC(NDS)-0833, 2021). A site's number counts its element's sites in the structure's order.", "Spin–orbit coupling is left out, which can move the gradients at and beside Tl and Hg. In our tests it moved some heavy elements' by next to nothing, and Bi's in Bi₂Se₃ by over half.", "We haven't compared a gradient at Tl and Hg with measurement, so the known error doesn't cover it.", "The remaining notes are on the crystal's structure and ground state.", "Without spin–orbit coupling, the gap in r²SCAN of a halide of Tl or Pb is typically about 10% too narrow.", "With spin–orbit coupling a gap in r²SCAN is usually too narrow, so it needn't be nearer the real one than the gap without."], "structure": {"cell": {"a": 10.792, "b": 6.196, "c": 6.406, "beta": 125.6}, "sites": [["Tl", "4i", 0.2484, 0, 0.7361], ["Hg", "2a", 0, 0, 0], ["Cd", "2d", 0, 0.5, 0.5], ["F", "4i", 0.2539, 0, 0.1786], ["F", "8j", 0.05, 0.2507, 0.3087]], "relaxed_in": "r²SCAN", "starting_structure": "a calculated one from the Alexandria database"}, "values": {"sites": {"Tl": {"Vzz_1e21_V_per_m2": -3.69, "asymmetry": 0.51}, "Hg": {"Vzz_1e21_V_per_m2": 6.86, "asymmetry": 0.79, "Vzz_axis": "along b", "isotope": "201Hg", "quadrupole_coupling_size_MHz": 64.2, "highest_NQR_line_MHz": 35.3}, "Cd": {"Vzz_1e21_V_per_m2": -1.46, "asymmetry": 0.34}, "F1": {"Vzz_1e21_V_per_m2": 9.61, "asymmetry": 0.06}, "F2": {"Vzz_1e21_V_per_m2": 8.18, "asymmetry": 0.03}}}, "ground_state": {"method": "r²SCAN", "program": "dft", "energy_above_hull_meV_per_atom": 20, "magnetic_order": "none"}, "notes_on_the_results": {"notes": ["The remaining notes are on the crystal's structure and ground state.", "The crystal's relaxation began in space group P2_1/c with 20 atoms in the primitive cell, and ended within 0.03 Å of the higher symmetry of space group C2/m."]}, "run_times": {"this_property": ["r²SCAN single point with electric field gradients (10 atoms, 6×6×6 k-mesh): 41 s on 4 vCPUs (Intel Xeon)."]}}